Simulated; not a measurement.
{"formula": "RbHC4O4Cl6", "space_group": "C2/c", "property": "band gap under pressure", "method": {"name": "r²SCAN+rVV10, from cells of slightly less and more volume with the shape and atoms relaxed, at 0 K", "program": "dft", "known_error": "In our tests of r²SCAN on nine mostly stiff crystals without moments, the gap's dE/d ln V was on average 1.0 eV from the measured one and its dE/dP 7 meV per GPa, though a soft crystal's error per GPa can be many times that."}, "notes": ["Its molecules, chains or layers are only weakly bound to one another, so the modulus, and any slope per GPa, is rough.", "The remaining notes are on the crystal's structure and ground state.", "The gap in r²SCAN+rVV10 is typically 20 to 30% too narrow, by our tests."], "caution": "Some of these results are doubtful; see the notes after them.", "structure": {"cell": {"a": 20.363, "b": 6.638, "c": 8.985, "beta": 108.34}, "sites": [["Rb", "4e", 0, 0.3528, 0.25], ["H", "4a", 0, 0, 0], ["C", "8f", 0.0746, 0.1732, 0.6619], ["C", "8f", 0.1394, 0.1731, 0.8131], ["O", "8f", 0.0452, 0.0026, 0.6251], ["O", "8f", 0.0577, 0.3342, 0.5942], ["Cl", "8f", 0.1188, 0.3272, 0.9552], ["Cl", "8f", 0.162, 0.0721, 0.3922], ["Cl", "8f", 0.21, 0.2809, 0.7667]], "relaxed_in": "r²SCAN+rVV10", "starting_structure": "a calculated one from the Materials Cloud three-dimensional crystals database, as copied in the data set Massive Atomic Diversity"}, "values": {"gap_slope_with_pressure_meV_per_GPa": -45.1, "gap_slope_with_log_volume_eV": 0.64, "least_direct_gap_slope_with_log_volume_eV": 0.57, "hydrostatic_bulk_modulus_GPa": 14.1}, "ground_state": {"method": "r²SCAN+rVV10", "program": "dft", "energy_above_hull_meV_per_atom": 138, "band_gap_eV": 4.64, "magnetic_order": "none"}, "notes_on_the_results": {"notes": ["With 2% less and more volume (steps of 0.02 in ln V), and the shape and atoms relaxed, the pressure changes by +0.31 and −0.26 GPa, which is a bulk modulus of 14.1 GPa. Each 1% of volume changes a by 0.48%, b by 0.21% and c by 0.38%, and the angles too.", "The r²SCAN+rVV10 gap changes by −14 meV when squeezed and by +12 meV when stretched, so dE/d ln V is 0.64 eV and dE/dP is −45.1 meV per GPa.", "The least direct gap changes by −12 meV when squeezed and by +10 meV when stretched, so its dE/d ln V is 0.57 eV and its dE/dP is −40.2 meV per GPa.", "A slope of under 1 eV in the volume is within the method's error, so even its sign is unsure."]}, "run_times": {"this_property": ["r²SCAN+rVV10 relaxation in a fixed cell, 9 runs (32 atoms, 80 k-points): from 17 s (1 step) to 44 s (6 steps) on 16 vCPUs (AMD EPYC), summing to 4.8 min.", "r²SCAN+rVV10 single point with band energies, 3 runs (32 atoms, 16 k-points, bands at 27 k-points): 10 to 14 s each on 16 vCPUs (AMD EPYC), summing to 37 s.", "Together these used 86 vCPU-minutes."]}}